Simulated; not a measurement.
{"formula": "CuNbS3", "space_group": "Pnma", "property": "Seebeck coefficient against doping and temperature", "of": {"carriers": "holes"}, "method": {"name": "Boltzmann equation at a constant relaxation time, on HSE06's bands with spin–orbit coupling, as our own script fitted them to its levels and r²SCAN's", "program": "The DFT code and BoltzTraP2 26.3.1", "known_error": "In our tests on 16 doped crystals with gaps under 1 eV in r²SCAN, it missed 66 measured coefficients by 20 μV/K in the median, and nine in ten by under 70."}, "notes": ["BoltzTraP2 interpolated the bands from 201 k-points that symmetry leaves distinct, and misses further points near the edges by about 2 meV.", "Each mass is that of one parabolic band with as many holes and the same conductivity or Seebeck coefficient. Those are of the holes alone, and count the undoped crystal's own among them.", "The values without an axis are for grains of all orientations side by side.", "While one sign of carrier conducts, the coefficient depends on how the relaxation time changes with energy, and not on its length. The second set of values has scattering in proportion to the density of states, which in doped crystals missed measurements by more, nearly always falling short, and sometimes had the wrong sign.", "Doping only moves the Fermi level in the static crystal's bands, which is crude at 10²¹ per cm³. Phonon drag and polarons are left out, and whether the crystal can be so doped or so heated isn't calculated.", "The remaining notes are on the crystal's structure and ground state.", "r²SCAN puts Cu's and Ag's filled d levels too high, so such a compound's gap is typically 0.6 to 1.1 eV too narrow, and can close."], "caution": "Some of these results are doubtful; see the notes after them.", "values": {"net_doping_per_cm3": [1e+18, 1e+19, 1e+20, 1e+21], "seebeck_coefficient_microvolt_per_K": {"300 K": [554, 355, 159, 62], "600 K": [642, 445, 252, 109], "900 K": [451, 506, 317, 149]}, "seebeck_coefficient_with_scattering_by_density_of_states_microvolt_per_K": {"300 K": [521, 323, 121, 18], "600 K": [583, 384, 188, 39], "900 K": [475, 434, 241, 73]}, "seebeck_coefficient_by_axis_microvolt_per_K": {"a": {"300 K": [552, 353, 155, 44], "600 K": [624, 426, 232, 79], "900 K": [590, 479, 285, 111]}, "b": {"300 K": [559, 361, 166, 80], "600 K": [668, 472, 281, 134], "900 K": [293, 532, 350, 176]}, "c": {"300 K": [547, 350, 162, 66], "600 K": [657, 459, 269, 132], "900 K": [574, 534, 344, 178]}}, "conductivity_over_relaxation_time_1e18_per_ohm_m_s": {"300 K": [0.038, 0.38, 3.7, 23], "600 K": [0.031, 0.3, 2.9, 22], "900 K": [0.042, 0.25, 2.4, 20]}, "conductivity_over_relaxation_time_by_axis_1e18_per_ohm_m_s": {"a": {"300 K": [0.07, 0.7, 6.8, 32], "600 K": [0.052, 0.52, 4.9, 29], "900 K": [0.056, 0.37, 3.5, 25]}, "b": {"300 K": [0.035, 0.35, 3.4, 30], "600 K": [0.032, 0.32, 3.1, 29], "900 K": [0.058, 0.3, 2.9, 28]}, "c": {"300 K": [0.01, 0.1, 0.94, 6.7], "600 K": [0.0083, 0.083, 0.8, 6.8], "900 K": [0.012, 0.074, 0.73, 6.7]}}, "undoped_seebeck_coefficient_microvolt_per_K": {"600 K": 324, "900 K": 179}, "undoped_seebeck_coefficient_with_scattering_by_density_of_states_microvolt_per_K": {"600 K": 594, "900 K": 307}, "undoped_seebeck_coefficient_by_axis_microvolt_per_K": {"a": {"600 K": 736, "900 K": 527}, "b": {"600 K": -77, "900 K": -83}, "c": {"600 K": 503, "900 K": 402}}, "undoped_conductivity_over_relaxation_time_1e18_per_ohm_m_s": {"600 K": 0.00075, "900 K": 0.031}, "undoped_conductivity_over_relaxation_time_by_axis_1e18_per_ohm_m_s": {"a": {"600 K": 0.00098, "900 K": 0.034}, "b": {"600 K": 0.0011, "900 K": 0.052}, "c": {"600 K": 0.00018, "900 K": 0.0077}}, "undoped_carriers_of_each_sign_per_cm3": {"600 K": 1.7e+16, "900 K": 8e+17}, "fermi_level_below_the_valence_band_top_eV": {"300 K": [-0.11, -0.05, 0.02, 0.17], "600 K": [-0.27, -0.15, -0.03, 0.15], "900 K": [-0.44, -0.29, -0.1, 0.12]}, "conductivity_mass_in_electron_masses": {"300 K": [0.74, 0.74, 0.76, 1.2], "600 K": [0.92, 0.92, 0.96, 1.3], "900 K": [1.1, 1.1, 1.2, 1.4]}, "seebeck_mass_in_electron_masses": {"300 K": [1.6, 1.6, 1.4, 2.1], "600 K": [1.6, 1.6, 1.6, 2.0], "900 K": [1.8, 1.8, 1.8, 2.0]}, "highest_power_factor_over_relaxation_time_1e10_W_per_m_K2_s": {"300 K": 9.4, "600 K": 26, "900 K": 44}, "doping_at_that_power_factor_per_cm3": {"300 K": 9e+19, "600 K": 9e+20, "900 K": 1e+21}, "seebeck_coefficient_at_that_power_factor_microvolt_per_K": {"300 K": 171, "600 K": 112, "900 K": 149}, "gap_of_these_bands_eV": 1.01}, "structure": {"cell": {"a": 9.542, "b": 3.512, "c": 11.926}, "sites": [["Cu", "4c", 0.2287, 0.25, 0.2132], ["Nb", "4c", 0.3944, 0.25, 0.8657], ["S", "4c", 0.277, 0.25, 0.3988], ["S", "4c", 0.4182, 0.25, 0.0986], ["S", "4c", 0.4157, 0.25, 0.6748]], "relaxed_in": "r²SCAN", "starting_structure": "a calculated one from the Open Quantum Materials Database"}, "ground_state": {"method": "r²SCAN", "program": "dft", "energy_above_hull_meV_per_atom": 0, "magnetic_order": "none"}, "notes_on_the_results": {"notes": ["The bands are r²SCAN's, corrected by a fit to HSE06's own levels at 50 k-points. Near the edges the fit misses a point that is left out of it by about 19 meV, on average.", "The bands have a gap of 1.01 eV, against a gap of 0.51 eV in r²SCAN with spin–orbit coupling.", "Within 0.3 eV of their top, the valence bands have maxima at a point near k = (0.02, 0.06, 0) (2 valleys) and at a point near k = (0.5, 0.15, 0.5) (2 valleys, 0.29 eV lower). Here k is in the reciprocal axes of the conventional cell. Near the valence band's top the fit misses one of HSE06's own levels by 51 meV, so a valley there may be only the fit's, and the holes' masses and coefficients may be well off. Valleys with a barrier of under 15 meV between them count as one.", "The undoped crystal's own electrons and holes change the coefficient by 10 μV/K or more up to 10¹⁸ per cm³ at 900 K, and the second set's often at heavier doping and lower temperature too. Those values hang on the gap, and on giving electrons and holes the same relaxation time.", "The undoped values hang on the gap, and the coefficient above all on the assumption that electrons and holes have the same relaxation time. At 600 K they hold only for a perfect crystal, since a real one's defects can outnumber so few carriers. At 300 K the gap is too wide for the sums to give them.", "The highest power factor is sought among the dopings of 10¹⁷ to 10²¹ per cm³ that give the coefficient the carriers' own sign, and leave the Fermi level within 0.5 eV of the gap. At 900 K it is still rising at one of those limits."]}, "run_times": {"this_property": ["r²SCAN+SOC single point with band energies, 8 runs (20 atoms, 60 k-points): from 13 s (bands at 4 k-points) to 95 s (bands at 50 k-points) on 16 vCPUs, summing to 6.6 min.", "Gaussian-process model of a hybrid's correction to the bands, 4 runs: 2 to 3 s each on 4 vCPUs (AMD EPYC), summing to 9 s.", "HSE06+SOC single point with band energies, 6 runs (20 atoms, 12 k-points, light settings): from 72 s to 3.7 min (both of those: bands at 9 k-points) on 32 vCPUs, summing to 14 min.", "BoltzTraP2, band interpolation and Boltzmann transport (20 atoms, 19 bands, 201 irreducible k-points): 10 s on 4 vCPUs (AMD EPYC).", "BoltzTraP2, band interpolation and search for valleys (20 atoms, 19 bands, 201 irreducible k-points): 7 s on 4 vCPUs (AMD EPYC).", "Together these used 9.2 vCPU-hours."]}}